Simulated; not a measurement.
{"formula": "CuGaO2", "space_group": "P6_3/mmc", "property": "effective masses", "method": {"name": "r²SCAN without spin–orbit coupling or phonons, as the bare bands' conductivity masses, averaged over each edge's carriers at 300 K", "program": "The DFT code and BoltzTraP2 26.3.1"}, "notes": ["A carrier's mass is the harmonic mean over directions.", "The distance to the next band is the least at one k-point, among the states within 0.1 eV of the edge.", "The remaining notes are on the crystal's structure and ground state.", "r²SCAN puts Cu's and Ag's filled d levels too high, so such a compound's gap is typically 0.8 to 1.5 eV too narrow, and can close."], "caution": "Some of these results are doubtful; see the notes after them.", "structure": {"cell": {"a": 2.966, "c": 11.432}, "sites": [["Cu", "2c", "1/3", "2/3", 0.25], ["Ga", "2a", 0, 0, 0], ["O", "4f", "1/3", "2/3", 0.0882]], "relaxed_in": "r²SCAN", "starting_structure": "a calculated one from the Alexandria database"}, "values": {"electron_mass_mₑ": 0.5, "electron_masses_by_direction_mₑ": {"in the ab plane": 0.57, "along c": 0.4}, "electron_density_of_states_mass_mₑ": 0.5, "effective_density_of_conduction_states_at_300_K_per_cm3": 8.9e+18, "conduction_bottom_at": "Γ", "distance_to_the_next_conduction_band_eV": 1.29, "hole_mass_mₑ": 2.9, "hole_masses_by_direction_mₑ": {"in the ab plane": 2.4, "along c": 5.8}, "hole_density_of_states_mass_mₑ": 20, "effective_density_of_valence_states_at_300_K_per_cm3": 2.3e+21, "valence_top_at": "H", "distance_to_the_next_valence_band_eV": 0.0}, "ground_state": {"method": "r²SCAN", "program": "dft", "energy_above_hull_meV_per_atom": 0, "magnetic_order": "none"}, "notes_on_the_results": {"notes": ["Two bands meet at the valence top.", "The gap of these bands, 1.31 eV, is well under HSE06's with spin–orbit coupling, 2.45, so their edges may be other states than the real ones, or have other shapes."], "on_the_method": {"known_error": "These bands' gap is far from HSE06's, which our tests don't cover, and a light band's mass can then be off by a factor of two or more."}}, "run_times": {"this_property": ["r²SCAN single point with band energies, 6 runs (8 atoms, 128 k-points): from 4 s (bands at 1 k-point) to 10 s (bands at 320 k-points) on 4 vCPUs, summing to 43 s.", "BoltzTraP2, band interpolation and Boltzmann transport (8 atoms, 3 bands, 491 irreducible k-points): 8 s on 4 vCPUs (Intel Xeon).", "Together these used 3.4 vCPU-minutes."]}}